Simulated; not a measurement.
{"material": "amorphous P₀.₉Mg₀.₁O₂.₃₅ on GaN", "family": "amorphous insulators on GaN and silicon carbide", "design": {"channel": "GaN", "host": "P", "guest": "Mg", "share": 0.1, "nitrogen": 0}, "what": "one periodic stack of amorphous P₀.₉Mg₀.₁O₂.₃₅ and GaN(0001), with two interfaces", "formula": "Ga120Mg3H18N120O87P30", "method": "Quenched from the melt with the learned potential PET-MAD, and partly relaxed in r²SCAN with the channel's inner planes held. The barriers use this stack's line-up, HSE06 edges for the channel, and dielectric-dependent PBE0 edges for the vibrating glass. The channel is two mirrored halves, whose backs are capped with hydrogen and face each other across a gap.", "check_against_measurements": {"summary": "Barriers for holes were compared with 18 photoemission values from three groups, mostly of simple oxides on GaN. A change of insulator within one group's values was 0.63 eV off, against 1.03 eV for predicting no change, but among the metal oxides alone it was hardly better than predicting no change. Barriers for electrons failed the same check (1.6 eV off, no better than no change), and oxynitrides, the interface's own dipole and the other properties are unchecked.", "properties": {"barrier for holes": {"bar": "missed, with an error in a change of 0.63 eV, where 0.5 was allowed and predicting no change gives 1.03", "least_change_taken_as_resolved": "0.65 eV"}}, "failed": {"barrier for electrons": "an error in a change of 1.63 eV, against a bar of 0.50 and 1.60 for predicting no change"}}, "known_limit": "Against 12 measured cases on GaN and SiC, ten of this method's conduction edges were within about 0.8 eV, as often high as low. MgO's was about 3 eV too low, and that of an oxide of Al and Ti 1.5 eV too high. So a change in the barrier for electrons between insulators was no better than predicting none.", "caveats": ["By our own rule, a cell is partly crystallised if its cations' strongest Bragg peak is over half a perfect crystal's. Glassy ones have 0.15 to 0.4 of it, and some lie between.", "The hybrid's gaps of these glasses can miss those of real films by about 2 eV either way. Silica's is 9.9 eV against a measured 8.9 (Afanas'ev and Stesmans, 2000), and MgO's barriers on GaN are 2.3 eV for holes and 0.1 for electrons, against a measured 1.2 and 2.8 (Supardan and colleagues, 2019)."], "quench_ps": 13.8, "partly_crystallised": false, "strongest_bragg_peak_of_the_cations": 0.185, "barriers_ev": {"electrons": 3.415, "holes": 2.507}, "r2scan_gap_at_one_k_point_ev": 1.423, "largest_force_left_ev_angstrom": 0.236, "structure_from_learned_potential": {"lattice_angstrom": [[9.567, 5.524, 0.0], [-9.567, 5.524, 0.0], [0.0, 0.0, 48.156]], "sites_fractional": [["Ga", 0.0044, 0.5026, 0.5818], ["Ga", 0.1658, 0.8314, 0.583], ["Ga", 0.0063, 0.0057, 0.5832], ["Ga", 0.172, 0.3345, 0.5825], ["Ga", 0.3335, 0.665, 0.5814], ["Ga", 0.3429, 0.1712, 0.5866], ["Ga", 0.5019, 0.5009, 0.581], ["Ga", 0.6671, 0.8331, 0.5815], ["Ga", 0.4996, 0.997, 0.5845], ["Ga", 0.6731, 0.3357, 0.5823], ["Ga", 0.8407, 0.6712, 0.5834], ["Ga", 0.8363, 0.1671, 0.576], ["N", 0.1692, 0.6696, 0.5681], ["N", 0.335, 0.0007, 0.5716], ["N", 0.1714, 0.1689, 0.5693], ["N", 0.3364, 0.5001, 0.568], ["N", 0.5004, 0.8324, 0.5688], ["N", 0.5048, 0.3344, 0.5693], ["N", 0.6724, 0.6688, 0.5699], ["N", 0.8355, 0.9998, 0.5688], ["N", 0.6666, 0.1639, 0.5698], ["N", 0.8385, 0.5042, 0.5691], ["N", 0.0032, 0.8387, 0.5693], ["N", 0.0019, 0.3333, 0.5684], ["Ga", 0.1673, 0.6677, 0.5284], ["Ga", 0.3332, 0.0006, 0.5301], ["Ga", 0.1677, 0.167, 0.5293], ["Ga", 0.3336, 0.5, 0.5282], ["Ga", 0.4994, 0.833, 0.5287], ["Ga", 0.4994, 0.3325, 0.529], ["Ga", 0.6677, 0.6666, 0.5289], ["Ga", 0.8341, 0.9986, 0.528], ["Ga", 0.6647, 0.1659, 0.5284], ["Ga", 0.8342, 0.501, 0.5288], ["Ga", 0.0006, 0.8342, 0.529], ["Ga", 0.0021, 0.3349, 0.5279], ["N", 0.0, 0.5, 0.5154], ["N", 0.1667, 0.8333, 0.5154], ["N", 0.0, 0.0, 0.5154], ["N", 0.1667, 0.3333, 0.5154], ["N", 0.3333, 0.6667, 0.5154], ["N", 0.3333, 0.1667, 0.5154], ["N", 0.5, 0.5, 0.5154], ["N", 0.6667, 0.8333, 0.5154], ["N", 0.5, 0.0, 0.5154], ["N", 0.6667, 0.3333, 0.5154], ["N", 0.8333, 0.6667, 0.5154], ["N", 0.8333, 0.1667, 0.5154], ["Ga", 0.0, 0.5, 0.4748], ["Ga", 0.1667, 0.8333, 0.4748], ["Ga", 0.0, 0.0, 0.4748], ["Ga", 0.1667, 0.3333, 0.4748], ["Ga", 0.3333, 0.6667, 0.4748], ["Ga", 0.3333, 0.1667, 0.4748], ["Ga", 0.5, 0.5, 0.4748], ["Ga", 0.6667, 0.8333, 0.4748], ["Ga", 0.5, 0.0, 0.4748], ["Ga", 0.6667, 0.3333, 0.4748], ["Ga", 0.8333, 0.6667, 0.4748], ["Ga", 0.8333, 0.1667, 0.4748], ["N", 0.1667, 0.6667, 0.4615], ["N", 0.3333, 1.0, 0.4615], ["N", 0.1667, 0.1667, 0.4615], ["N", 0.3333, 0.5, 0.4615], ["N", 0.5, 0.8333, 0.4615], ["N", 0.5, 0.3333, 0.4615], ["N", 0.6667, 0.6667, 0.4615], ["N", 0.8333, 1.0, 0.4615], ["N", 0.6667, 0.1667, 0.4615], ["N", 0.8333, 0.5, 0.4615], ["N", 0.0, 0.8333, 0.4615], ["N", 1.0, 0.3333, 0.4615], ["Ga", 0.1667, 0.6667, 0.4208], ["Ga", 0.3333, 1.0, 0.4208], ["Ga", 0.1667, 0.1667, 0.4208], ["Ga", 0.3333, 0.5, 0.4208], ["Ga", 0.5, 0.8333, 0.4208], ["Ga", 0.5, 0.3333, 0.4208], ["Ga", 0.6667, 0.6667, 0.4208], ["Ga", 0.8333, 1.0, 0.4208], ["Ga", 0.6667, 0.1667, 0.4208], ["Ga", 0.8333, 0.5, 0.4208], ["Ga", 0.0, 0.8333, 0.4208], ["Ga", 1.0, 0.3333, 0.4208], ["N", 0.0, 0.5, 0.4075], ["N", 0.1667, 0.8333, 0.4075], ["N", 0.0, 0.0, 0.4075], ["N", 0.1667, 0.3333, 0.4075], ["N", 0.3333, 0.6667, 0.4075], ["N", 0.3333, 0.1667, 0.4075], ["N", 0.5, 0.5, 0.4075], ["N", 0.6667, 0.8333, 0.4075], ["N", 0.5, 0.0, 0.4075], ["N", 0.6667, 0.3333, 0.4075], ["N", 0.8333, 0.6667, 0.4075], ["N", 0.8333, 0.1667, 0.4075], ["Ga", 0.0, 0.5, 0.3669], ["Ga", 0.1667, 0.8333, 0.3669], ["Ga", 0.0, 0.0, 0.3669], ["Ga", 0.1667, 0.3333, 0.3669], ["Ga", 0.3333, 0.6667, 0.3669], ["Ga", 0.3333, 0.1667, 0.3669], ["Ga", 0.5, 0.5, 0.3669], ["Ga", 0.6667, 0.8333, 0.3669], ["Ga", 0.5, 0.0, 0.3669], ["Ga", 0.6667, 0.3333, 0.3669], ["Ga", 0.8333, 0.6667, 0.3669], ["Ga", 0.8333, 0.1667, 0.3669], ["N", 0.1667, 0.6667, 0.3536], ["N", 0.3333, 1.0, 0.3536], ["N", 0.1667, 0.1667, 0.3536], ["N", 0.3333, 0.5, 0.3536], ["N", 0.5, 0.8333, 0.3536], ["N", 0.5, 0.3333, 0.3536], ["N", 0.6667, 0.6667, 0.3536], ["N", 0.8333, 1.0, 0.3536], ["N", 0.6667, 0.1667, 0.3536], ["N", 0.8333, 0.5, 0.3536], ["N", 0.0, 0.8333, 0.3536], ["N", 1.0, 0.3333, 0.3536], ["H", 0.3333, 1.0, 0.3324], ["H", 0.1667, 0.1667, 0.3324], ["H", 0.3333, 0.5, 0.3324], ["H", 0.5, 0.8333, 0.3324], ["H", 0.6667, 0.6667, 0.3324], ["H", 0.6667, 0.1667, 0.3324], ["H", 0.8333, 0.5, 0.3324], ["H", 0.0, 0.8333, 0.3324], ["H", 1.0, 0.3333, 0.3324], ["Ga", 0.0106, 0.5006, 0.9976], ["Ga", 0.1703, 0.8353, 0.0014], ["Ga", 0.0029, 0.0008, 0.0008], ["Ga", 0.1727, 0.3367, 0.0014], ["Ga", 0.3376, 0.6679, 0.0015], ["Ga", 0.3344, 0.1675, 0.0007], ["Ga", 0.5032, 0.5041, 0.0014], ["Ga", 0.6692, 0.834, 0.001], ["Ga", 0.5049, 0.0061, 0.0006], ["Ga", 0.6631, 0.3369, 0.9963], ["Ga", 0.8405, 0.6663, 0.9996], ["Ga", 0.8377, 0.1688, 1.0], ["N", 0.1692, 0.6692, 0.0133], ["N", 0.3374, 0.0026, 0.0141], ["N", 0.1682, 0.1678, 0.0138], ["N", 0.3394, 0.5034, 0.0153], ["N", 0.5035, 0.838, 0.0132], ["N", 0.5, 0.3335, 0.013], ["N", 0.6754, 0.6703, 0.0135], ["N", 0.8366, 0.0009, 0.0132], ["N", 0.6728, 0.1753, 0.0123], ["N", 0.8372, 0.4957, 0.0111], ["N", 0.0022, 0.8337, 0.0139], ["N", 0.0031, 0.3336, 0.0134], ["Ga", 0.1663, 0.6664, 0.0538], ["Ga", 0.334, 0.0004, 0.0542], ["Ga", 0.167, 0.1671, 0.0541], ["Ga", 0.3342, 0.5002, 0.0547], ["Ga", 0.5002, 0.8341, 0.0539], ["Ga", 0.5005, 0.3331, 0.0536], ["Ga", 0.6684, 0.6673, 0.054], ["Ga", 0.8341, 0.0004, 0.0539], ["Ga", 0.6681, 0.1691, 0.0532], ["Ga", 0.8338, 0.4984, 0.0526], ["Ga", 0.9998, 0.833, 0.0541], ["Ga", 0.0003, 0.3337, 0.0537], ["N", 0.0, 0.5, 0.0672], ["N", 0.1667, 0.8333, 0.0672], ["N", 0.0, 0.0, 0.0672], ["N", 0.1667, 0.3333, 0.0672], ["N", 0.3333, 0.6667, 0.0672], ["N", 0.3333, 0.1667, 0.0672], ["N", 0.5, 0.5, 0.0672], ["N", 0.6667, 0.8333, 0.0672], ["N", 0.5, 0.0, 0.0672], ["N", 0.6667, 0.3333, 0.0672], ["N", 0.8333, 0.6667, 0.0672], ["N", 0.8333, 0.1667, 0.0672], ["Ga", 0.0, 0.5, 0.1079], ["Ga", 0.1667, 0.8333, 0.1079], ["Ga", 0.0, 0.0, 0.1079], ["Ga", 0.1667, 0.3333, 0.1079], ["Ga", 0.3333, 0.6667, 0.1079], ["Ga", 0.3333, 0.1667, 0.1079], ["Ga", 0.5, 0.5, 0.1079], ["Ga", 0.6667, 0.8333, 0.1079], ["Ga", 0.5, 0.0, 0.1079], ["Ga", 0.6667, 0.3333, 0.1079], ["Ga", 0.8333, 0.6667, 0.1079], ["Ga", 0.8333, 0.1667, 0.1079], ["N", 0.1667, 0.6667, 0.1212], ["N", 0.3333, 1.0, 0.1212], ["N", 0.1667, 0.1667, 0.1212], ["N", 0.3333, 0.5, 0.1212], ["N", 0.5, 0.8333, 0.1212], ["N", 0.5, 0.3333, 0.1212], ["N", 0.6667, 0.6667, 0.1212], ["N", 0.8333, 1.0, 0.1212], ["N", 0.6667, 0.1667, 0.1212], ["N", 0.8333, 0.5, 0.1212], ["N", 0.0, 0.8333, 0.1212], ["N", 1.0, 0.3333, 0.1212], ["Ga", 0.1667, 0.6667, 0.1618], ["Ga", 0.3333, 1.0, 0.1618], ["Ga", 0.1667, 0.1667, 0.1618], ["Ga", 0.3333, 0.5, 0.1618], ["Ga", 0.5, 0.8333, 0.1618], ["Ga", 0.5, 0.3333, 0.1618], ["Ga", 0.6667, 0.6667, 0.1618], ["Ga", 0.8333, 1.0, 0.1618], ["Ga", 0.6667, 0.1667, 0.1618], ["Ga", 0.8333, 0.5, 0.1618], ["Ga", 0.0, 0.8333, 0.1618], ["Ga", 1.0, 0.3333, 0.1618], ["N", 0.0, 0.5, 0.1751], ["N", 0.1667, 0.8333, 0.1751], ["N", 0.0, 0.0, 0.1751], ["N", 0.1667, 0.3333, 0.1751], ["N", 0.3333, 0.6667, 0.1751], ["N", 0.3333, 0.1667, 0.1751], ["N", 0.5, 0.5, 0.1751], ["N", 0.6667, 0.8333, 0.1751], ["N", 0.5, 0.0, 0.1751], ["N", 0.6667, 0.3333, 0.1751], ["N", 0.8333, 0.6667, 0.1751], ["N", 0.8333, 0.1667, 0.1751], ["Ga", 0.0, 0.5, 0.2157], ["Ga", 0.1667, 0.8333, 0.2157], ["Ga", 0.0, 0.0, 0.2157], ["Ga", 0.1667, 0.3333, 0.2157], ["Ga", 0.3333, 0.6667, 0.2157], ["Ga", 0.3333, 0.1667, 0.2157], ["Ga", 0.5, 0.5, 0.2157], ["Ga", 0.6667, 0.8333, 0.2157], ["Ga", 0.5, 0.0, 0.2157], ["Ga", 0.6667, 0.3333, 0.2157], ["Ga", 0.8333, 0.6667, 0.2157], ["Ga", 0.8333, 0.1667, 0.2157], ["N", 0.1667, 0.6667, 0.229], ["N", 0.3333, 1.0, 0.229], ["N", 0.1667, 0.1667, 0.229], ["N", 0.3333, 0.5, 0.229], ["N", 0.5, 0.8333, 0.229], ["N", 0.5, 0.3333, 0.229], ["N", 0.6667, 0.6667, 0.229], ["N", 0.8333, 1.0, 0.229], ["N", 0.6667, 0.1667, 0.229], ["N", 0.8333, 0.5, 0.229], ["N", 0.0, 0.8333, 0.229], ["N", 1.0, 0.3333, 0.229], ["H", 0.3333, 1.0, 0.2502], ["H", 0.1667, 0.1667, 0.2502], ["H", 0.3333, 0.5, 0.2502], ["H", 0.5, 0.8333, 0.2502], ["H", 0.6667, 0.6667, 0.2502], ["H", 0.6667, 0.1667, 0.2502], ["H", 0.8333, 0.5, 0.2502], ["H", 0.0, 0.8333, 0.2502], ["H", 1.0, 0.3333, 0.2502], ["O", 0.3485, 0.2845, 0.7499], ["O", 0.182, 0.7779, 0.9021], ["O", 0.8892, 0.3004, 0.6698], ["P", 0.5744, 0.9067, 0.699], ["Mg", 0.4117, 0.5735, 0.8994], ["P", 0.0524, 0.3911, 0.7357], ["O", 0.0633, 0.752, 0.7326], ["O", 0.8923, 0.4537, 0.8077], ["P", 0.4865, 0.5721, 0.7915], ["O", 0.9959, 0.6493, 0.6616], ["O", 0.5261, 0.0644, 0.9644], ["O", 0.859, 0.0296, 0.7573], ["P", 0.754, 0.1714, 0.6681], ["P", 0.5407, 0.0541, 0.9329], ["O", 0.9228, 0.2579, 0.7315], ["O", 0.8031, 0.6249, 0.7459], ["O", 0.8722, 0.6898, 0.6213], ["P", 0.7561, 0.0691, 0.7749], ["O", 0.717, 0.5726, 0.9274], ["O", 0.1677, 0.9888, 0.9204], ["O", 0.9152, 0.5181, 0.9217], ["O", 0.7612, 0.6082, 0.8465], ["O", 0.3472, 0.1264, 0.6668], ["O", 0.6307, 0.0392, 0.7603], ["P", 0.6173, 0.8408, 0.8138], ["O", 0.2478, 0.0541, 0.834], ["O", 0.2372, 0.5072, 0.9211], ["P", 0.6105, 0.2829, 0.637], ["P", 0.1703, 0.9093, 0.8425], ["P", 0.1729, 0.5042, 0.6306], ["O", 0.6653, 0.8448, 0.6198], ["O", 0.1362, 0.8062, 0.6207], ["O", 0.4438, 0.904, 0.7049], ["O", 0.5514, 0.5386, 0.8171], ["O", 0.9579, 0.2345, 0.9141], ["O", 0.6627, 0.837, 0.9632], ["P", 0.8716, 0.6116, 0.9331], ["P", 0.9565, 0.9816, 0.7465], ["P", 0.1937, 0.2467, 0.7579], ["O", 0.8458, 0.2249, 0.7865], ["O", 0.1222, 0.1367, 0.6617], ["O", 0.5869, 0.7267, 0.9156], ["P", 0.8374, 0.1445, 0.9308], ["O", 0.701, 0.1578, 0.9251], ["Mg", 0.0147, 0.5049, 0.681], ["O", 0.1457, 0.2056, 0.7861], ["O", 0.6449, 0.8479, 0.7152], ["O", 0.4453, 0.0702, 0.9147], ["O", 0.966, 0.8722, 0.7669], ["O", 0.0747, 0.606, 0.8622], ["O", 0.2618, 0.1737, 0.62], ["O", 0.3281, 0.6847, 0.8782], ["O", 0.0225, 0.8806, 0.6557], ["O", 0.63, 0.2023, 0.6617], ["O", 0.0329, 0.4516, 0.7666], ["O", 0.3326, 0.6398, 0.9643], ["O", 0.1712, 0.5093, 0.6613], ["P", 0.0961, 0.8528, 0.9025], ["O", 0.7475, 0.9835, 0.802], ["O", 0.1651, 0.3678, 0.6193], ["O", 0.1851, 0.8749, 0.9632], ["O", 0.3482, 0.3536, 0.6585], ["O", 0.6251, 0.3617, 0.9585], ["O", 0.5432, 0.5337, 0.9646], ["O", 0.2066, 0.3707, 0.9644], ["P", 0.5751, 0.4526, 0.9424], ["O", 0.1804, 0.364, 0.7431], ["P", 0.636, 0.8521, 0.9329], ["P", 0.2149, 0.7142, 0.8728], ["O", 0.0364, 0.9917, 0.9626], ["O", 0.0821, 0.8973, 0.8732], ["O", 0.5255, 0.9021, 0.9296], ["O", 0.5856, 0.7375, 0.7877], ["O", 0.0985, 0.107, 0.7378], ["P", 0.1738, 0.001, 0.9535], ["P", 0.4771, 0.4332, 0.7398], ["O", 0.7015, 0.0773, 0.6934], ["O", 0.9082, 0.8704, 0.7222], ["O", 0.1076, 0.5106, 0.7166], ["O", 0.9014, 0.6612, 0.9634], ["O", 0.5012, 0.188, 0.6162], ["P", 0.9835, 0.9998, 0.6516], ["O", 0.073, 0.4978, 0.9618], ["O", 0.5635, 0.8574, 0.6653], ["O", 0.2993, 0.1387, 0.9622], ["O", 0.446, 0.5048, 0.7187], ["O", 0.7773, 0.9806, 0.922], ["O", 0.4696, 0.3992, 0.9201], ["O", 0.3375, 0.5191, 0.7904], ["O", 0.5334, 0.5856, 0.867], ["P", 0.2091, 0.5018, 0.9514], ["O", 0.9501, 0.7624, 0.9152], ["O", 0.3076, 0.6321, 0.6187], ["O", 0.5628, 0.596, 0.6675], ["O", 0.0417, 0.5043, 0.6184], ["O", 0.2698, 0.8525, 0.8543], ["P", 0.8907, 0.3852, 0.7815], ["O", 0.6924, 0.7871, 0.8342], ["P", 0.0054, 0.7471, 0.6395], ["P", 0.5009, 0.4736, 0.6499], ["P", 0.6114, 0.9229, 0.6369], ["O", 0.8307, 0.4688, 0.7098], ["O", 0.7434, 0.3628, 0.6195], ["P", 0.6362, 0.6252, 0.8446], ["O", 0.5035, 0.9442, 0.6214], ["O", 0.968, 0.0125, 0.6201], ["O", 0.0555, 0.7956, 0.8256], ["O", 0.5875, 0.3902, 0.6534], ["O", 0.5439, 0.5126, 0.768], ["O", 0.5957, 0.3931, 0.7328], ["O", 0.5014, 0.854, 0.8238], ["Mg", 0.9339, 0.6032, 0.8373], ["P", 0.759, 0.4679, 0.7351], ["O", 0.4976, 0.4897, 0.6185], ["P", 0.9457, 0.7669, 0.7404], ["P", 0.2781, 0.1892, 0.6518], ["O", 0.778, 0.3905, 0.7612], ["O", 0.8695, 0.9803, 0.6696], ["O", 0.852, 0.1492, 0.9626], ["O", 0.7415, 0.0809, 0.6411]]}, "structure_after_r2scan": {"lattice_angstrom": [[9.567, 5.524, 0.0], [-9.567, 5.524, 0.0], [0.0, 0.0, 48.156]], "sites_fractional": [["Ga", 0.0034, 0.5012, 0.5819], ["Ga", 0.1638, 0.8299, 0.5834], ["Ga", 0.0054, 0.0051, 0.5837], ["Ga", 0.171, 0.3336, 0.5819], ["Ga", 0.3323, 0.6639, 0.5815], ["Ga", 0.3412, 0.1694, 0.5869], ["Ga", 0.5003, 0.4993, 0.5812], ["Ga", 0.6658, 0.8324, 0.5819], ["Ga", 0.4978, 0.9952, 0.5841], ["Ga", 0.6716, 0.3353, 0.5827], ["Ga", 0.8392, 0.6698, 0.5834], ["Ga", 0.8355, 0.1666, 0.5765], ["N", 0.1679, 0.6686, 0.5683], ["N", 0.3332, 0.999, 0.5717], ["N", 0.1697, 0.1678, 0.5693], ["N", 0.3359, 0.4998, 0.5679], ["N", 0.4992, 0.831, 0.5688], ["N", 0.5034, 0.3332, 0.5694], ["N", 0.6709, 0.6679, 0.5703], ["N", 0.8341, 0.9989, 0.5691], ["N", 0.6655, 0.1636, 0.5701], ["N", 0.8375, 0.5028, 0.5693], ["N", 0.0019, 0.8379, 0.5696], ["N", 0.001, 0.3328, 0.5683], ["Ga", 0.1672, 0.6677, 0.5285], ["Ga", 0.3327, 0.0003, 0.5301], ["Ga", 0.1674, 0.1667, 0.5293], ["Ga", 0.3336, 0.5001, 0.5282], ["Ga", 0.4993, 0.8328, 0.5287], ["Ga", 0.4991, 0.3323, 0.5291], ["Ga", 0.6675, 0.6665, 0.5291], ["Ga", 0.834, 0.9986, 0.5282], ["Ga", 0.6647, 0.166, 0.5285], ["Ga", 0.8341, 0.5009, 0.5289], ["Ga", 0.0006, 0.8342, 0.5292], ["Ga", 0.0017, 0.3347, 0.5279], ["N", 0.0, 0.5, 0.5154], ["N", 0.1667, 0.8333, 0.5154], ["N", 0.0, 0.0, 0.5154], ["N", 0.1667, 0.3333, 0.5154], ["N", 0.3333, 0.6667, 0.5154], ["N", 0.3333, 0.1667, 0.5154], ["N", 0.5, 0.5, 0.5154], ["N", 0.6667, 0.8333, 0.5154], ["N", 0.5, 0.0, 0.5154], ["N", 0.6667, 0.3333, 0.5154], ["N", 0.8333, 0.6667, 0.5154], ["N", 0.8333, 0.1667, 0.5154], ["Ga", 0.0, 0.5, 0.4748], ["Ga", 0.1667, 0.8333, 0.4748], ["Ga", 0.0, 0.0, 0.4748], ["Ga", 0.1667, 0.3333, 0.4748], ["Ga", 0.3333, 0.6667, 0.4748], ["Ga", 0.3333, 0.1667, 0.4748], ["Ga", 0.5, 0.5, 0.4748], ["Ga", 0.6667, 0.8333, 0.4748], ["Ga", 0.5, 0.0, 0.4748], ["Ga", 0.6667, 0.3333, 0.4748], ["Ga", 0.8333, 0.6667, 0.4748], ["Ga", 0.8333, 0.1667, 0.4748], ["N", 0.1667, 0.6667, 0.4615], ["N", 0.3333, 1.0, 0.4615], ["N", 0.1667, 0.1667, 0.4615], ["N", 0.3333, 0.5, 0.4615], ["N", 0.5, 0.8333, 0.4615], ["N", 0.5, 0.3333, 0.4615], ["N", 0.6667, 0.6667, 0.4615], ["N", 0.8333, 1.0, 0.4615], ["N", 0.6667, 0.1667, 0.4615], ["N", 0.8333, 0.5, 0.4615], ["N", 0.0, 0.8333, 0.4615], ["N", 1.0, 0.3333, 0.4615], ["Ga", 0.1667, 0.6667, 0.4208], ["Ga", 0.3333, 1.0, 0.4208], ["Ga", 0.1667, 0.1667, 0.4208], ["Ga", 0.3333, 0.5, 0.4208], ["Ga", 0.5, 0.8333, 0.4208], ["Ga", 0.5, 0.3333, 0.4208], ["Ga", 0.6667, 0.6667, 0.4208], ["Ga", 0.8333, 1.0, 0.4208], ["Ga", 0.6667, 0.1667, 0.4208], ["Ga", 0.8333, 0.5, 0.4208], ["Ga", 0.0, 0.8333, 0.4208], ["Ga", 1.0, 0.3333, 0.4208], ["N", 0.0, 0.5, 0.4075], ["N", 0.1667, 0.8333, 0.4075], ["N", 0.0, 0.0, 0.4075], ["N", 0.1667, 0.3333, 0.4075], ["N", 0.3333, 0.6667, 0.4075], ["N", 0.3333, 0.1667, 0.4075], ["N", 0.5, 0.5, 0.4075], ["N", 0.6667, 0.8333, 0.4075], ["N", 0.5, 0.0, 0.4075], ["N", 0.6667, 0.3333, 0.4075], ["N", 0.8333, 0.6667, 0.4075], ["N", 0.8333, 0.1667, 0.4075], ["Ga", 0.0, 0.5, 0.3669], ["Ga", 0.1667, 0.8333, 0.3669], ["Ga", 0.0, 0.0, 0.3669], ["Ga", 0.1667, 0.3333, 0.3669], ["Ga", 0.3333, 0.6667, 0.3669], ["Ga", 0.3333, 0.1667, 0.3669], ["Ga", 0.5, 0.5, 0.3669], ["Ga", 0.6667, 0.8333, 0.3669], ["Ga", 0.5, 0.0, 0.3669], ["Ga", 0.6667, 0.3333, 0.3669], ["Ga", 0.8333, 0.6667, 0.3669], ["Ga", 0.8333, 0.1667, 0.3669], ["N", 0.1667, 0.6667, 0.3536], ["N", 0.3333, 1.0, 0.3536], ["N", 0.1667, 0.1667, 0.3536], ["N", 0.3333, 0.5, 0.3536], ["N", 0.5, 0.8333, 0.3536], ["N", 0.5, 0.3333, 0.3536], ["N", 0.6667, 0.6667, 0.3536], ["N", 0.8333, 1.0, 0.3536], ["N", 0.6667, 0.1667, 0.3536], ["N", 0.8333, 0.5, 0.3536], ["N", 0.0, 0.8333, 0.3536], ["N", 1.0, 0.3333, 0.3536], ["H", 0.3333, 1.0, 0.3324], ["H", 0.1667, 0.1667, 0.3324], ["H", 0.3333, 0.5, 0.3324], ["H", 0.5, 0.8333, 0.3324], ["H", 0.6667, 0.6667, 0.3324], ["H", 0.6667, 0.1667, 0.3324], ["H", 0.8333, 0.5, 0.3324], ["H", 0.0, 0.8333, 0.3324], ["H", 1.0, 0.3333, 0.3324], ["Ga", 0.0054, 0.4986, 0.9981], ["Ga", 0.1664, 0.8343, 0.0009], ["Ga", 0.9995, 0.9989, 0.0015], ["Ga", 0.1687, 0.3342, 0.0009], ["Ga", 0.3329, 0.6643, 0.0007], ["Ga", 0.3312, 0.1654, 0.0004], ["Ga", 0.4986, 0.4977, 0.0004], ["Ga", 0.6653, 0.8298, 0.9996], ["Ga", 0.501, 0.0056, 0.0007], ["Ga", 0.6638, 0.3348, 0.9986], ["Ga", 0.8375, 0.6648, 0.0003], ["Ga", 0.8335, 0.1655, 0.0], ["N", 0.1668, 0.6684, 0.013], ["N", 0.3329, 0.0004, 0.0141], ["N", 0.1658, 0.167, 0.0139], ["N", 0.3362, 0.5005, 0.0147], ["N", 0.5006, 0.8357, 0.012], ["N", 0.4971, 0.3296, 0.0135], ["N", 0.6693, 0.6648, 0.0127], ["N", 0.8314, 0.9967, 0.0129], ["N", 0.67, 0.1715, 0.013], ["N", 0.8366, 0.4966, 0.0122], ["N", 0.9997, 0.8324, 0.0142], ["N", 0.9989, 0.3307, 0.0133], ["Ga", 0.1661, 0.6667, 0.0536], ["Ga", 0.3332, 0.0002, 0.0541], ["Ga", 0.167, 0.1673, 0.0541], ["Ga", 0.3339, 0.4999, 0.0543], ["Ga", 0.5, 0.8337, 0.0534], ["Ga", 0.4996, 0.3326, 0.0538], ["Ga", 0.6672, 0.6662, 0.0535], ["Ga", 0.8331, 0.9996, 0.0538], ["Ga", 0.6676, 0.1684, 0.0535], ["Ga", 0.8342, 0.499, 0.0531], ["Ga", 0.9999, 0.8329, 0.0543], ["Ga", 0.9997, 0.3332, 0.0536], ["N", 0.0, 0.5, 0.0672], ["N", 0.1667, 0.8333, 0.0672], ["N", 0.0, 0.0, 0.0672], ["N", 0.1667, 0.3333, 0.0672], ["N", 0.3333, 0.6667, 0.0672], ["N", 0.3333, 0.1667, 0.0672], ["N", 0.5, 0.5, 0.0672], ["N", 0.6667, 0.8333, 0.0672], ["N", 0.5, 0.0, 0.0672], ["N", 0.6667, 0.3333, 0.0672], ["N", 0.8333, 0.6667, 0.0672], ["N", 0.8333, 0.1667, 0.0672], ["Ga", 0.0, 0.5, 0.1079], ["Ga", 0.1667, 0.8333, 0.1079], ["Ga", 0.0, 0.0, 0.1079], ["Ga", 0.1667, 0.3333, 0.1079], ["Ga", 0.3333, 0.6667, 0.1079], ["Ga", 0.3333, 0.1667, 0.1079], ["Ga", 0.5, 0.5, 0.1079], ["Ga", 0.6667, 0.8333, 0.1079], ["Ga", 0.5, 0.0, 0.1079], ["Ga", 0.6667, 0.3333, 0.1079], ["Ga", 0.8333, 0.6667, 0.1079], ["Ga", 0.8333, 0.1667, 0.1079], ["N", 0.1667, 0.6667, 0.1212], ["N", 0.3333, 1.0, 0.1212], ["N", 0.1667, 0.1667, 0.1212], ["N", 0.3333, 0.5, 0.1212], ["N", 0.5, 0.8333, 0.1212], ["N", 0.5, 0.3333, 0.1212], ["N", 0.6667, 0.6667, 0.1212], ["N", 0.8333, 1.0, 0.1212], ["N", 0.6667, 0.1667, 0.1212], ["N", 0.8333, 0.5, 0.1212], ["N", 0.0, 0.8333, 0.1212], ["N", 1.0, 0.3333, 0.1212], ["Ga", 0.1667, 0.6667, 0.1618], ["Ga", 0.3333, 1.0, 0.1618], ["Ga", 0.1667, 0.1667, 0.1618], ["Ga", 0.3333, 0.5, 0.1618], ["Ga", 0.5, 0.8333, 0.1618], ["Ga", 0.5, 0.3333, 0.1618], ["Ga", 0.6667, 0.6667, 0.1618], ["Ga", 0.8333, 1.0, 0.1618], ["Ga", 0.6667, 0.1667, 0.1618], ["Ga", 0.8333, 0.5, 0.1618], ["Ga", 0.0, 0.8333, 0.1618], ["Ga", 1.0, 0.3333, 0.1618], ["N", 0.0, 0.5, 0.1751], ["N", 0.1667, 0.8333, 0.1751], ["N", 0.0, 0.0, 0.1751], ["N", 0.1667, 0.3333, 0.1751], ["N", 0.3333, 0.6667, 0.1751], ["N", 0.3333, 0.1667, 0.1751], ["N", 0.5, 0.5, 0.1751], ["N", 0.6667, 0.8333, 0.1751], ["N", 0.5, 0.0, 0.1751], ["N", 0.6667, 0.3333, 0.1751], ["N", 0.8333, 0.6667, 0.1751], ["N", 0.8333, 0.1667, 0.1751], ["Ga", 0.0, 0.5, 0.2157], ["Ga", 0.1667, 0.8333, 0.2157], ["Ga", 0.0, 0.0, 0.2157], ["Ga", 0.1667, 0.3333, 0.2157], ["Ga", 0.3333, 0.6667, 0.2157], ["Ga", 0.3333, 0.1667, 0.2157], ["Ga", 0.5, 0.5, 0.2157], ["Ga", 0.6667, 0.8333, 0.2157], ["Ga", 0.5, 0.0, 0.2157], ["Ga", 0.6667, 0.3333, 0.2157], ["Ga", 0.8333, 0.6667, 0.2157], ["Ga", 0.8333, 0.1667, 0.2157], ["N", 0.1667, 0.6667, 0.229], ["N", 0.3333, 1.0, 0.229], ["N", 0.1667, 0.1667, 0.229], ["N", 0.3333, 0.5, 0.229], ["N", 0.5, 0.8333, 0.229], ["N", 0.5, 0.3333, 0.229], ["N", 0.6667, 0.6667, 0.229], ["N", 0.8333, 1.0, 0.229], ["N", 0.6667, 0.1667, 0.229], ["N", 0.8333, 0.5, 0.229], ["N", 0.0, 0.8333, 0.229], ["N", 1.0, 0.3333, 0.229], ["H", 0.3333, 1.0, 0.2502], ["H", 0.1667, 0.1667, 0.2502], ["H", 0.3333, 0.5, 0.2502], ["H", 0.5, 0.8333, 0.2502], ["H", 0.6667, 0.6667, 0.2502], ["H", 0.6667, 0.1667, 0.2502], ["H", 0.8333, 0.5, 0.2502], ["H", 0.0, 0.8333, 0.2502], ["H", 1.0, 0.3333, 0.2502], ["O", 0.3009, 0.2744, 0.7624], ["O", 0.1455, 0.7787, 0.9006], ["O", 0.8783, 0.294, 0.6711], ["P", 0.5567, 0.9019, 0.6995], ["Mg", 0.3688, 0.5853, 0.8949], ["P", 0.0061, 0.3678, 0.7388], ["O", 0.0259, 0.7197, 0.7425], ["O", 0.8664, 0.4212, 0.8143], ["P", 0.424, 0.5601, 0.7936], ["O", 0.9878, 0.6383, 0.6619], ["O", 0.5063, 0.0691, 0.9651], ["O", 0.8148, 0.9983, 0.7608], ["P", 0.7426, 0.1654, 0.6689], ["P", 0.5121, 0.032, 0.9346], ["O", 0.8802, 0.2314, 0.7354], ["O", 0.7693, 0.6041, 0.758], ["O", 0.865, 0.6793, 0.6215], ["P", 0.7188, 0.0414, 0.7798], ["O", 0.6948, 0.5713, 0.9302], ["O", 0.1465, 0.9924, 0.9202], ["O", 0.9007, 0.531, 0.921], ["O", 0.686, 0.5439, 0.8489], ["O", 0.3343, 0.1098, 0.6664], ["O", 0.5907, 0.0127, 0.7666], ["P", 0.5836, 0.8253, 0.8211], ["O", 0.1605, 0.0048, 0.8255], ["O", 0.2106, 0.4986, 0.9204], ["P", 0.604, 0.2828, 0.6377], ["P", 0.0928, 0.8741, 0.8406], ["P", 0.1713, 0.4993, 0.6305], ["O", 0.6545, 0.8397, 0.6203], ["O", 0.1284, 0.7966, 0.6211], ["O", 0.4301, 0.9077, 0.7048], ["O", 0.5161, 0.5185, 0.8122], ["O", 0.9265, 0.2164, 0.9146], ["O", 0.6496, 0.7945, 0.9617], ["P", 0.8528, 0.6182, 0.9338], ["P", 0.9212, 0.9578, 0.7524], ["P", 0.141, 0.2309, 0.7643], ["O", 0.814, 0.1964, 0.7912], ["O", 0.11, 0.1232, 0.6618], ["O", 0.5503, 0.7138, 0.9131], ["P", 0.8054, 0.1233, 0.9308], ["O", 0.6678, 0.1326, 0.9238], ["Mg", 0.0127, 0.495, 0.6799], ["O", 0.0714, 0.1914, 0.7909], ["O", 0.6201, 0.8367, 0.7158], ["O", 0.4071, 0.024, 0.9155], ["O", 0.9344, 0.8563, 0.7743], ["O", 0.0243, 0.5813, 0.8657], ["O", 0.2447, 0.1516, 0.6197], ["O", 0.2861, 0.6855, 0.8766], ["O", 0.0124, 0.8682, 0.6562], ["O", 0.621, 0.1981, 0.6619], ["O", 0.9921, 0.4281, 0.7699], ["O", 0.315, 0.6283, 0.9636], ["O", 0.1699, 0.5017, 0.6613], ["P", 0.0645, 0.8583, 0.9021], ["O", 0.7154, 0.9548, 0.8063], ["O", 0.1644, 0.3643, 0.6189], ["O", 0.1735, 0.8756, 0.9625], ["O", 0.335, 0.3366, 0.6574], ["O", 0.6495, 0.3713, 0.9615], ["O", 0.4939, 0.4776, 0.9628], ["O", 0.18, 0.3599, 0.9635], ["P", 0.5679, 0.4237, 0.9432], ["O", 0.1393, 0.3462, 0.746], ["P", 0.6113, 0.8289, 0.9335], ["P", 0.1641, 0.7023, 0.8723], ["O", 0.0249, 0.9927, 0.9632], ["O", 0.0476, 0.9047, 0.8732], ["O", 0.505, 0.883, 0.9379], ["O", 0.5077, 0.7262, 0.7948], ["O", 0.0623, 0.0869, 0.7444], ["P", 0.1612, 0.0018, 0.9534], ["P", 0.4235, 0.4022, 0.7447], ["O", 0.6903, 0.0705, 0.694], ["O", 0.8769, 0.8419, 0.7293], ["O", 0.0573, 0.4849, 0.7192], ["O", 0.8916, 0.6703, 0.9637], ["O", 0.4942, 0.1905, 0.6169], ["P", 0.9712, 0.9857, 0.652], ["O", 0.0541, 0.4947, 0.9614], ["O", 0.5479, 0.8532, 0.6654], ["O", 0.2876, 0.1388, 0.962], ["O", 0.3977, 0.4078, 0.7157], ["O", 0.7486, 0.9602, 0.9221], ["O", 0.4841, 0.3385, 0.92], ["O", 0.2754, 0.4912, 0.7989], ["O", 0.461, 0.5492, 0.8622], ["P", 0.1876, 0.4937, 0.9509], ["O", 0.9199, 0.7692, 0.9157], ["O", 0.3044, 0.6291, 0.6188], ["O", 0.5349, 0.5849, 0.6673], ["O", 0.0384, 0.4982, 0.6188], ["O", 0.2018, 0.8256, 0.8506], ["P", 0.8568, 0.3556, 0.7874], ["O", 0.6564, 0.7489, 0.8353], ["P", 0.9977, 0.7366, 0.6399], ["P", 0.486, 0.4623, 0.6501], ["P", 0.6014, 0.9187, 0.6374], ["O", 0.7583, 0.4413, 0.7185], ["O", 0.7376, 0.3616, 0.6204], ["P", 0.5776, 0.5816, 0.8432], ["O", 0.4974, 0.9441, 0.6212], ["O", 0.9544, 0.9975, 0.6205], ["O", 0.9625, 0.7476, 0.8306], ["O", 0.5809, 0.3883, 0.6548], ["O", 0.4637, 0.5381, 0.7627], ["O", 0.5499, 0.3774, 0.7528], ["O", 0.5, 0.864, 0.8377], ["Mg", 0.8678, 0.553, 0.8431], ["P", 0.7095, 0.4438, 0.7461], ["O", 0.488, 0.4767, 0.6185], ["P", 0.9118, 0.7411, 0.7498], ["P", 0.265, 0.1724, 0.6514], ["O", 0.7384, 0.3599, 0.7695], ["O", 0.8569, 0.9647, 0.6701], ["O", 0.8117, 0.1232, 0.9627], ["O", 0.7333, 0.0757, 0.642]]}, "definitions": "The barrier for holes is the channel's valence edge less the insulator's, and that for electrons is the insulator's conduction edge less the channel's. By our own rule, the glass's valence edge passes over one filled level for every 20 anions, which in oxides usually puts it 0.2 to 0.7 eV under the highest, and with nitrogen can put it further. Its conduction edge passes over up to as many empty levels that are spread over fewer than ten atoms.", "run_times": ["r²SCAN and HSE06 on the channel's crystal (4 atoms): 11 s on 16 vCPUs (Intel Xeon).", "melt, quench and vibrations of the glass with PET-MAD, 6 runs (111 atoms): 1,354 to 2,381 s each on 4 vCPUs (AMD EPYC, Intel Xeon).", "r²SCAN relaxation of the glass in the DFT code, 6 runs (111 atoms): 363 to 863 s each on 16 vCPUs (AMD EPYC, Intel Xeon).", "levels of the glass in the DFT code, once with HSE06 and twice with dielectric-dependent PBE0, 6 runs (111 atoms): 276 to 502 s each on 16 vCPUs (AMD EPYC, Intel Xeon).", "melt and quench of the insulator on the channel with PET-MAD, 10 runs (288 atoms): 919 to 1,738 s each on 16 vCPUs (AMD EPYC, Intel Xeon).", "r²SCAN relaxation of the stack in the DFT code, 10 runs (378 atoms): 528 to 1,301 s each on 16 vCPUs (AMD EPYC, Intel Xeon)."]}